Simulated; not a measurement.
{"property": "formation energy and charge levels of a defect in a 2D semiconductor or insulator", "host": "monolayer antimonene (buckled honeycomb)", "formula": "Sb", "defect": "an adatom of Al", "symbol": "Al_ad", "series": ["Adatoms on monolayer antimonene, with what is put in changing", "Monolayers with Al as an adatom, with the host changing"], "method": "Plane-wave PAW DFT in our DFT code, on a free-standing monolayer that repeats only in its plane, with no symmetry and no vibrations. r²SCAN+rVV10 made 106 rough relaxations in a cell of 24 sites at one k-point, from different sites, remade bonds, random moves and net spins, and from the lowest neutral shapes among 120 relaxations in the learned potential PET-MAD and in another. r²SCAN+rVV10 relaxed the lowest few at each charge in the main cell of 72 sites at Γ, and HSE06, which has no dispersion here, relaxed the lowest few of those, and each charge's shape at the next. r²SCAN+rVV10 also tried HSE06's lowest. rev-vdW-DF2 relaxed only r²SCAN+rVV10's lowest, or failing that HSE06's. Each of these three functionals has its own lattice, which is held. Forces were brought under 0.025 eV/Å. The charges from −2 to +2 were tried. The screened hybrid is a single point on HSE06's structure. It is r²SCAN with a share of exact exchange that follows the sheet's calculated screening, from 7% at short range to 100% at long range. Spin–orbit coupling is only in the values that name it, which are single points with any moment along the normal. Each listed charge's lowest state in the main cell was tested by our DFT code's search for lower electronic states. A charged cell is corrected to a lone defect by our own form of the dielectric-slab correction (after Komsa and others, Phys. Rev. X 4, 031044), with r²SCAN+rVV10's static polarisabilities and the far atoms' potentials.", "lab_check_and_known_error": "This kind missed its lab check for levels, sites and ionisation energies, and passed it for the type of doping. The levels were measured by tunnelling in Mo and W dichalcogenides on substrates, while these sheets are free, and are themselves uncertain by 0.1 to 0.35 eV. With spin–orbit shifts added, HSE06's one-electron levels missed 21 measured depths by 0.30 eV on average (14% of the gap, against a mark of 10%), mostly by being shallower, and ordered 87% of clearly different pairs rightly. Its charge transition levels missed 12 by 0.29 eV (15%), the screened hybrid's by 0.27 (14%), and both ordered only 55% rightly. HSE06 had the measured type of doping in 24 of 26 cases, and the site, shape or spin in 10 of 14, some of them measured on thicker crystals, and two hosts' ionisation energies missed by 3% on average. Before doubtful measurements were set aside those were 25 of 29, 10 of 15 and, for three hosts, 6%. No formation energy was checked against a measurement. In r²SCAN+rVV10, and mostly in Mo and W dichalcogenides, a cell about twice as large moved formation energies and levels by 0.02 eV on average (under 1% of the mean energy or gap), though a shallow carrier's can move by 0.2. In that functional VASP repeated 49 formation energies to 0.02 eV on average (0.7% of their mean size), and 99 levels to under 0.01 eV (0.3% of the gap). In 59 cases from across this kind, a search with three times the starts found an HSE06 state that was over 0.1 eV lower (4% of a typical gap) at 10 of 195 charges, by up to 0.85 eV, though at none in a Mo or W dichalcogenide.", "definitions": "A defect counts as named while its guests stay near their sites and no other atom leaves its own by most of a bond. Other defects of the same atoms, such as swaps, weren't searched in full. Charge transition levels are thermodynamic, between the lowest shapes and spins found at each charge, and include the weakly screened energy of charging a sheet in vacuum. Of the band gaps, only the screened hybrid's and G₀W₀'s have that energy too, so a level just beyond another method's edge (a negative depth) can be inside a free sheet's gap. The screened hybrid's depths can be a few tenths of an eV too large, as its gap is mostly wider than G₀W₀'s and lacks spin–orbit coupling. A substrate or a dielectric would narrow the gap, and make donors and acceptors shallower. A carrier spreads over the cell if its mean weight on the outer half of the atoms is over 60% of that on all. A charge that is only such a carrier isn't counted, and a method that doesn't hold a charge has no value for its levels. A defect that is positive at mid-gap acts as a donor, and one that is negative as an acceptor, while a neutral one may still be a deep trap. There two charges are given where a level lies within 0.1 eV, and a neutral defect's spread carrier counts as given up. The screening length is 2π times the in-plane polarisability. One-electron levels are Kohn–Sham eigenvalues above that method's valence band, aligned by the far atoms with no charge correction. They're among the ten bands on either side of the last filled one, less those that spread over the cell. Without spin or spin–orbit coupling each holds two electrons. HSE06's solid reservoirs have r²SCAN+rVV10's cells, which are scaled to its own minimum unless they hold layers, chains or molecules. In a limit that is rich in one of the host's elements, the monolayer sets the other's, and no further compound is considered. A method in which the monolayer is unstable against its elements has no such limits. Heights count from the bent sheet, and nearest atoms are in Å from the defect's middle, with z along the normal. Moments are Hirshfeld's. A small v is a vacancy.", "notes": ["Al_ad(+1) is counted, in r²SCAN+rVV10 and the runs that start from it, with another shape. There: One Al lies 0.57 Å from the sheet's middle plane, in a hollow, with 4 Sb at 2.58, 2.61 and 2.74 (×2) Å. Of the host's atoms, these have drawn apart: Sb–Sb from 2.86 to 4.91 Å. The sheet bends by 0.8 Å across the cell.", "Al_ad(+1) bends or strains the whole cell, so its energy depends on the cell's size.", "Al_ad(0) ended with another shape in rev-vdW-DF2 than it started with.", "Al_ad(-1) bends or strains the whole cell, so its energy depends on the cell's size.", "In r²SCAN+rVV10 the level to the charge +2 lies well inside the valence band, and isn't listed.", "In r²SCAN+rVV10 the level to the charge -2 lies well inside the conduction band, and isn't listed."], "host_values": {"lattice_constants_Å": {"HSE06": [4.08], "r²SCAN+rVV10": [4.071], "rev-vdW-DF2": [4.098]}, "bonds_in_HSE06_Å": {"Sb–Sb": [2.85]}, "band_gap_eV": {"HSE06": 1.8, "screened hybrid": 2.53, "r²SCAN+rVV10": 1.5, "rev-vdW-DF2": 1.22, "r²SCAN+rVV10 with spin–orbit coupling": 1.23, "G₀W₀ from r²SCAN, on HSE06's structure": 2.48}, "valence_band_from_the_vacuum_eV": {"HSE06": -5.24, "screened hybrid": -5.63, "r²SCAN+rVV10": -5.07, "rev-vdW-DF2": -4.96, "r²SCAN+rVV10 with spin–orbit coupling": -4.8}, "static_screening_length_in_r²SCAN+rVV10_Å": 31.1}, "states": [{"charge": 1, "method": "HSE06", "net_spin_μB": 0, "structure": "One Sb lies 1.16 Å outwards and 1.20 Å sideways from a site of Sb, with 1 Al at 2.67 Å and 2 Sb at 2.92 and 2.94 Å. From it, that site's other neighbours are 2 Sb at 4.29 and 4.86 Å. One Al lies 1.05 Å inwards and 0.65 Å sideways from a site of Sb, with 4 Sb at 2.65, 2.67 (×2) and 2.92 Å. The sheet bends by 0.8 Å across the cell.", "Bader_charges_e": ["Sb -0.36", "Al +1.62"], "charge_correction_eV": 0.61, "nearest_atoms": ["Sb 0.20 0.70 -1.49", "Al -0.20 -0.70 0.75", "Sb 2.31 0.78 0.52", "Sb 0.50 -3.15 1.47", "Sb -1.94 0.69 2.23", "Sb -1.26 2.59 0.22", "Sb -3.59 -0.47 0.17", "Sb -1.70 -3.95 -0.17", "Sb 2.62 3.42 -0.44", "Sb 2.27 -3.91 -0.65", "Sb 4.44 -0.44 -0.96", "Sb -3.75 -2.96 1.56"], "next_states_found": [{"higher_by_eV": {"HSE06": 0.01}, "net_spin_μB": 0, "structure": "One Al lies 0.55 Å from the sheet's middle plane, in a hollow, with 4 Sb at 2.58, 2.62 and 2.73 (×2) Å. Of the host's atoms, these have drawn apart: Sb–Sb from 2.85 to 4.93 Å. The sheet bends by 0.8 Å across the cell."}]}, {"charge": 0, "method": "HSE06", "net_spin_μB": 1, "structure": "One Sb lies 1.39 Å outwards and 0.49 Å sideways from a site of Sb, with 1 Al at 2.61 Å and 1 Sb at 2.87 Å. From it, that site's other neighbours are 2 Sb at 4.58 Å. One Al lies 0.86 Å inwards and 0.59 Å sideways from a site of Sb, with 4 Sb at 2.61, 2.66 (×2) and 2.91 Å. The sheet bends by 0.6 Å across the cell.", "largest_moments_μB": ["Sb 0.71"], "Bader_charges_e": ["Sb -0.52", "Al +1.64"], "nearest_atoms": ["Sb 0.47 0.27 -2.11", "Al -0.47 -0.27 0.27", "Sb 2.05 1.19 0.11", "Sb 0.11 -2.57 1.47", "Sb -2.17 1.39 1.46", "Sb -2.02 -3.48 -0.21", "Sb -4.02 -0.01 -0.22", "Sb 1.89 -3.37 -0.62", "Sb -1.98 3.33 -0.62", "Sb 4.29 -0.04 -1.12", "Sb 2.11 3.74 -1.12", "Sb -4.10 -2.36 1.40"]}, {"charge": -1, "method": "HSE06", "net_spin_μB": 0, "structure": "One Sb lies 1.35 Å outwards and 0.87 Å sideways from a site of Sb, with 1 Al at 2.56 Å and 1 Sb at 2.87 Å. From it, that site's other neighbours are 2 Sb at 4.44 and 4.76 Å. One Al lies 0.76 Å inwards and 0.58 Å sideways from a site of Sb, with 4 Sb at 2.56, 2.67, 2.69 and 2.89 Å. The sheet bends by 0.5 Å across the cell.", "Bader_charges_e": ["Sb -0.77", "Al +1.62"], "charge_correction_eV": 0.61, "nearest_atoms": ["Sb 0.63 0.09 -2.06", "Al -0.63 -0.09 0.17", "Sb 1.80 1.48 0.17", "Sb -0.17 -2.32 1.58", "Sb -2.36 1.61 1.31", "Sb -2.25 -3.19 -0.17", "Sb 4.02 0.29 -1.05", "Sb 1.55 -3.00 -0.59", "Sb -4.28 0.26 -0.30", "Sb -2.25 3.64 -0.69", "Sb 1.85 3.99 -1.13", "Sb -4.38 -2.06 1.36"]}], "lowest_neutral_shapes_of_the_search": [{"method": "r²SCAN+rVV10, roughly, in the small cell", "above_the_lowest_eV": 0.0, "net_spin_μB": 1, "structure": "One Sb lies 1.38 Å outwards and 0.58 Å sideways from a site of Sb, with 1 Al at 2.60 Å and 1 Sb at 2.89 Å. From it, that site's other neighbours are 2 Sb at 4.54 and 4.59 Å. One Al lies 0.87 Å inwards and 0.59 Å sideways from a site of Sb, with 4 Sb at 2.60, 2.66 (×2) and 2.88 Å. The sheet bends by 0.3 Å across the cell."}, {"method": "r²SCAN+rVV10, roughly, in the small cell", "above_the_lowest_eV": 0.58, "net_spin_μB": 1, "structure": "One Sb lies 0.96 Å outwards and 0.85 Å sideways from a site of Sb, with 1 Al at 2.64 Å and 2 Sb at 2.87 Å. From it, that site's other neighbours are 1 Sb at 4.70 Å. One Al lies 0.34 Å beyond the sheet's outer plane of atoms, in a hollow, with 4 Sb at 2.65 (×2), 2.76 and 2.85 Å. The sheet bends by 0.3 Å across the cell."}, {"method": "r²SCAN+rVV10, roughly, in the small cell", "above_the_lowest_eV": 0.6, "net_spin_μB": 1, "structure": "One Sb lies 0.94 Å outwards and 1.03 Å sideways from a site of Sb, with 1 Al at 2.61 Å and 2 Sb at 2.85 and 2.93 Å. From it, that site's other neighbours are 1 Sb at 4.56 Å. One Al lies 0.21 Å beyond the sheet's outer plane of atoms, with 5 Sb at 2.61, 2.67, 2.87, 2.91 and 2.93 Å. The sheet bends by 0.2 Å across the cell."}, {"method": "r²SCAN+rVV10, roughly, in the small cell", "above_the_lowest_eV": 0.6, "net_spin_μB": 1, "structure": "One Sb lies 0.95 Å outwards and 0.78 Å sideways from a site of Sb, with 1 Al at 2.59 Å and 2 Sb at 2.86 and 2.93 Å. From it, that site's other neighbours are 1 Sb at 4.92 Å. One Al lies 0.67 Å from the sheet's middle plane, in a hollow, with 5 Sb at 2.59, 2.61, 2.70, 3.06 and 3.11 Å. The sheet bends by 0.3 Å across the cell."}], "run_times": ["r²SCAN+rVV10 single point in our DFT code (24 atoms): 11 s on 4 vCPUs (AMD EPYC).", "r²SCAN+rVV10 rough relaxations of the search, up to eight in turn, in our DFT code, 21 runs (25 atoms): 38 to 5,108 s each on 4 vCPUs (AMD EPYC 9755).", "relaxations with a learned potential, and not DFT (25 atoms): 2 s on one shared H100.", "relaxations with the learned potential PET-MAD, and not DFT (25 atoms): 51 s on 16 vCPUs (Intel Xeon).", "r²SCAN+rVV10 single point in our DFT code, 5 runs (72 to 73 atoms): 31 to 153 s each on 16 vCPUs (AMD EPYC, Intel Xeon 6975P-C).", "r²SCAN+rVV10 relaxation in our DFT code, 14 runs (73 atoms): 176 to 943 s each on 16 vCPUs (AMD EPYC 9755, Intel Xeon 6975P-C, Intel Xeon Platinum 8259CL, Intel Xeon Platinum 8488C).", "HSE06 single point in our DFT code (72 atoms): 15 s on one H200.", "HSE06 relaxation in our DFT code, 8 runs (73 atoms): 19 to 42 s each on one H100.", "HSE06 search for a lower electronic state in our DFT code, 4 runs (73 atoms): 30 to 37 s each on one H100.", "r²SCAN+rVV10 search for a lower electronic state in our DFT code, 4 runs (73 atoms): 215 to 303 s each on 16 vCPUs (AMD EPYC 9755, Intel Xeon 6975P-C).", "screened hybrid single point in our DFT code (72 atoms): 30 s on one H200.", "screened hybrid single point with a search for a lower electronic state in our DFT code, 3 runs (73 atoms): 42 to 94 s each on one H100.", "rev-vdW-DF2 single point in our DFT code (72 atoms): 29 s on 16 vCPUs (AMD EPYC).", "rev-vdW-DF2 relaxation with a search for a lower electronic state in our DFT code, 3 runs (73 atoms): 173 to 583 s each on 16 vCPUs (AMD EPYC 9755, Intel Xeon Platinum 8175M).", "r²SCAN+rVV10 spin–orbit single point in our DFT code (72 atoms): 15 s on one H200.", "r²SCAN+rVV10 spin–orbit single point with a search for a lower electronic state in our DFT code, 3 runs (73 atoms): 12 to 27 s each on one H100."]}